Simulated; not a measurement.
{"formula": "S2O5F2", "space_group": "P-42_1c", "property": "refractive index and optical absorption", "method": {"name": "r²SCAN+rVV10 by independent particles, moved to HSE06's gap, without excitons, local fields, phonons or spin–orbit coupling", "program": "dft", "known_error": "In our tests on three crystals of molecules or rare-gas atoms the refractive index was 6 to 9% too high, partly because their relaxed cells are denser than the measured ones."}, "notes": ["The onsets rest on HSE06's gap, which is too narrow in such crystals, and leave out excitons, which lower a real edge and so take back much of that error, or reverse it. In our two tests, that gap lay 0.3 and 0.4 eV above the measured edge of absorption.", "The remaining notes are on the crystal's structure and ground state.", "In a crystal of molecules, the gap in r²SCAN+rVV10 was typically 35 to 45% narrower than by G₀W₀ in our tests."], "structure": {"cell": {"a": 7.412, "c": 9.089}, "sites": [["S", "8e", 0.0789, 0.3247, 0.1373], ["O", "4d", 0, 0.5, 0.2226], ["O", "8e", 0.0268, 0.7105, 0.0115], ["O", "8e", 0.1155, 0.2004, 0.2505], ["F", "8e", 0.0943, 0.2407, 0.585]], "relaxed_in": "r²SCAN+rVV10", "starting_structure": "a measured one from the Crystallography Open Database"}, "values": {"refractive_index_at_long_wavelengths": 1.52, "electronic_permittivity": 2.32, "refractive_index_at_589_nm": 1.53, "refractive_index_at_589_nm_by_polarisation": {"across c": 1.52, "along c": 1.56}, "birefringence_at_long_wavelengths": 0.043, "birefringence_at_589_nm": 0.044, "abbe_number": 80, "onset_of_direct_absorption_at_1_per_μm_eV": 8.68, "onset_above_band_gap_eV": 0.61, "onset_of_direct_absorption_at_10_per_μm_eV": 9.17, "direct_absorption_at_589_nm_per_μm": 0, "efficiency_of_an_ideal_solar_cell_0.5_μm_thick_by_direct_absorption_percent": 0.0}, "ground_state": {"method": "r²SCAN+rVV10", "program": "dft", "energy_above_hull_meV_per_atom": 0, "magnetic_order": "none"}, "notes_on_the_results": {"notes": ["Every transition is moved up by 1.38 eV, which makes the least direct gap 8.07 eV, as in HSE06. That is also its band gap.", "The transition across r²SCAN+rVV10's least direct gap, at Γ, is forbidden or nearly so: its Kane energy 2|p|²/m is under 0.01 eV. The first transition at that point whose mean Kane energy is 1 eV or more lies 0.61 eV higher.", "Direct absorption that is under 1 per μm, but can still matter in a thick piece, begins at the least direct gap of 8.07 eV.", "Some polarisation reaches 1 per μm at 8.60 eV, and at 8.69 eV all of them do, a spread of 0.08 eV. By axis, it is first reached at 8.69 eV across c and 8.60 eV along c.", "Up to 15 eV, the mean ε₂, smoothed by 0.1 eV, has peaks of 3.8 at 10.7 eV, 3.9 at 11.7 eV and 2.4 at 12.8 eV."]}, "run_times": {"this_property": ["HSE06 single point with band energies (36 atoms, 18 k-points, bands at 4 k-points): 37 s on 16 vCPUs (AMD EPYC).", "r²SCAN+rVV10 single point with independent-particle optics (36 atoms, 36 k-points, 18-point k-mesh for the optics, 234 bands, k·p interpolation between the k-points): 4.1 min on 4 vCPUs (Intel Xeon).", "r²SCAN+rVV10 single point with independent-particle optics (36 atoms, 36 k-points, 1 k-point for the optics, 80 empty bands): 1.9 min on 4 vCPUs (Intel Xeon).", "Together these used 34 vCPU-minutes."]}}